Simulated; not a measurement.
{"formula": "SiBPN4", "space_group": "R3", "property": "elastic stiffness", "method": {"name": "r²SCAN, from the stresses under strains of about 1% with the atoms relaxed, at 0 K", "program": "dft", "known_error": "In our tests of r²SCAN on semiconductors and insulators without moments, the bulk modulus was typically 6% from the measured one (167 crystals), and the shear modulus 4%, mostly too high (57)."}, "notes": ["The constants are the independent ones, in Voigt's notation, with x along a and y in the plane of a and b.", "The first three moduli are a polycrystal's, as Hill's means of Reuss's and Voigt's bounds, and they give the sound speeds and the Debye temperature. The hydrostatic bulk modulus is a single crystal's, in the limit of zero pressure. The minimum conductivity is Cahill's estimate of what vibrations alone would carry in the same solid fully disordered, at high temperature, and isn't the crystal's.", "An elastically stable crystal can still have unstable vibrations.", "The remaining notes are on the crystal's structure and ground state.", "The gap in r²SCAN is typically 20 to 30% too narrow, by our tests."], "caution": "Some of these results are doubtful; see the notes after them.", "values": {"bulk_modulus_GPa": 222, "shear_modulus_GPa": 94.6, "young_modulus_GPa": 248, "poisson_ratio": 0.31, "elastically_stable": true, "elastic_constants_GPa": {"C11": 473, "C12": 119, "C13": 112, "C33": 378, "C44": 39.6, "C14": -6.8, "C15": 2.3}, "density_g_per_cm3": 2.55, "hydrostatic_bulk_modulus_GPa": 221, "bulk_modulus_bounds_GPa": [221, 224], "shear_modulus_bounds_GPa": [72.5, 117], "universal_anisotropy_index": 3.1, "bulk_over_shear_modulus": 2.35, "young_moduli_along_x_y_z_GPa": [421, 421, 335], "linear_compressibilities_along_x_y_z_per_TPa": [1.34, 1.34, 1.85], "longitudinal_sound_speed_km_per_s": 11.7, "transverse_sound_speed_km_per_s": 6.09, "mean_sound_speed_km_per_s": 6.82, "debye_temperature_K": 893, "minimum_lattice_thermal_conductivity_W_per_m_K": 2.6}, "structure": {"cell": {"a": 4.579, "c": 13.552}, "sites": [["Si", "3a", 0, 0, 0], ["B", "3a", 0, 0, 0.3869], ["P", "3a", 0, 0, 0.7675], ["N", "3a", 0, 0, 0.88], ["N", "9b", 0.0115, 0.3212, 0.3848]], "relaxed_in": "r²SCAN", "starting_structure": "a calculated one from the Alexandria database"}, "ground_state": {"method": "r²SCAN", "program": "dft", "energy_above_hull_meV_per_atom": 26, "magnetic_order": "none"}, "notes_on_the_results": {"notes": ["The crystal is so anisotropic that its polycrystal's shear modulus, and what follows from that, is only a rough guide."]}, "run_times": {"this_property": ["r²SCAN relaxation in a fixed cell for the elastic constants, 4 runs (7 atoms, 245 k-points): from 10 s (5 steps) to 11 s (6 steps) on 16 vCPUs (AMD EPYC), summing to 41 s.", "r²SCAN relaxation in a fixed cell for the elastic constants (7 atoms, 245 k-points, 2 steps): 8 s on 4 vCPUs (AMD EPYC).", "Together these used 11 vCPU-minutes."]}}